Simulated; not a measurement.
{"material": "amorphous SiO₂/largely crystalline HfO₂ with an oxide layer of 75% Gd and 25% Li", "family": "dipole layers between amorphous silica and largely crystalline hafnia", "design": {"dopant": "Gd", "codopant": "Li", "share": 25}, "added_cations_1e14_per_cm2": {"Gd": 5.44, "Li": 1.81}, "method": "Learned potentials made this structure. NEP89 quenched the two films, and PET-MAD relaxed them, and then, with every mass set to 25 u, melted the middle of the stack at 5000 K, held it at 3200 K for 4.5 ps, cooled it to 1400 K in 9 ps and then to 100 K, and relaxed it. r²SCAN in VASP at 420 eV (PAW, Γ point, dipole correction) then relaxed it for up to 12 steps, towards 0.12 eV/Å. Atoms tagged 0 stayed where the potentials put them, and those tagged 2 moved as one body. A threshold shift is the vacuum step of a blank, which is the same stack with a layer of HfO₂, less this stack's. The learned potential is poor for open 4f shells, so it melted Y in place of Gd, and only the DFT relaxation tells the two apart. There Gd is trivalent, with its 4f electrons held in the core, so their levels are left out of the gap. Our DFT code has no PAW file of Eu, Gd or Yb with 4f in the core, so VASP calculated these cells. The undoped ones are our DFT code's.", "check_against_measurements": "This method missed its check: for six elements, differences between mean shifts were 0.32 V off, where 0.25 was allowed and predicting no change gives 0.44. That supports a large change's direction, and not its size. The other quantities are unchecked. Measured with Gd alone, in other stacks: about −0.35 V from a cap of unknown dose, though +0.11 V without the gate's silicon overlayer (Caraveo-Frescas et al., Applied Physics Letters, 2012). No measured shift was compared for Li.", "limits": "There is no silicon channel, gate metal or fixed charge, and the layer was put at the interface by hand. The potentials have no explicit long-range electrostatics. PET-MAD's energies favour large dipoles more than r²SCAN's do, so it probably exaggerates differences between layers. The slab's free faces can set its gap. The melt's height is fixed by an assumed volume for each oxide, which the added thickness mostly repeats.", "note": "This is one small glass. Its step scatters from glass to glass by 0.6 to 1.2 V, depending on the layer, so only the mean of many is a prediction. A state's shares are of its weight inside VASP's PAW spheres, and another division would give other shares.", "zero_of_the_shifts": "The blank only adds HfO₂ to HfO₂, which should shift nothing, yet its vacuum step lies 0.26 ± 0.05 V from that of the stack with no layer, for an unknown cause. So the zero of these shifts is unsure by about that much, and those from the blank were mostly more negative than the measured ones.", "threshold_shift_of_all_cells_V": {"mean": -0.629, "standard_error": 0.085, "cells": 126, "mean_from_the_stack_with_no_layer": -0.366}, "r2SCAN": {"vacuum_step_hafnia_less_silica_eV": -2.097, "slab_gap_eV": 4.068, "highest_filled_state_shares": {"Si": 0.0, "O": 0.96, "Hf": 0.01, "Li": 0.0, "Gd": 0.03}, "lowest_empty_state_shares": {"Si": 0.0, "O": 0.14, "Hf": 0.86, "Li": 0.0, "Gd": 0.0}, "threshold_shift_V": -0.208, "largest_force_left_eV_per_angstrom": 0.148, "dopants": {"Gd": {"effective_coordination_number": 5.38, "oxygen_bond_angstrom": 2.305, "share_of_its_oxygens_on_Si": 0.74, "share_of_its_oxygens_on_Hf": 0.3}, "Li": {"effective_coordination_number": 3.29, "oxygen_bond_angstrom": 2.017, "share_of_its_oxygens_on_Si": 1.0, "share_of_its_oxygens_on_Hf": 0.0}}, "Si_O_Si_bridges": 41, "oxygens_on_one_Si": 15, "O_O_bonds": 0}, "structure_from_the_learned_potentials": {"cell_angstrom": [10.5, 10.5, 29.0], "elements": "Si O Si Si Si O O Si O O Si O O O O O Si O Si O O O O Si O Si Si O O O O Si O O O Si Si Si O O O Si Si Si Si O Si O O O O O O Si O O Si O O O O O O O O O Si O O Si O O Hf Hf O O O O Hf O Hf O O O O O O O Hf O O O O Hf Hf O O O Hf Hf O O Hf Hf O O O Hf O O O O O O O Hf Hf O Hf O O O O O O O O Hf O Hf O Hf Hf O O Hf O Hf O Hf O Hf Hf O Li Gd O O O O Gd O Gd O Gd Gd Gd Li O O O O", "tags": "000101000001100001110101011000110100001110110110101011000011010011101011212221211122111211212222122122212211221122212211112211121211211221221111111111111111111111", "positions_angstrom": [[4.517, 4.554, 6.382], [3.075, 4.313, 7.076], [4.161, 9.939, 6.4], [0.075, 7.097, 11.615], [8.043, 7.101, 6.465], [4.399, 0.631, 10.434], [4.951, 3.144, 5.726], [3.866, 0.668, 8.881], [1.1, 3.578, 8.743], [8.564, 9.489, 8.831], [5.426, 1.963, 6.743], [7.88, 9.668, 11.289], [0.303, 2.406, 12.493], [9.339, 2.092, 8.471], [1.422, 2.11, 6.635], [8.844, 5.83, 5.869], [1.598, 0.598, 7.216], [0.276, 7.838, 15.859], [3.627, 0.708, 11.922], [9.933, 8.125, 10.557], [9.036, 8.365, 6.527], [6.308, 4.259, 11.962], [6.899, 2.22, 7.309], [8.691, 0.225, 15.379], [2.257, 0.732, 8.694], [5.505, 5.535, 11.419], [9.188, 9.536, 10.363], [7.51, 6.721, 7.963], [4.508, 1.939, 8.097], [8.569, 0.456, 6.574], [2.121, 0.845, 11.382], [0.67, 0.868, 12.07], [5.689, 4.797, 7.489], [5.872, 6.941, 12.258], [2.621, 10.382, 6.18], [6.006, 6.187, 8.262], [9.541, 4.578, 6.584], [8.461, 1.982, 7.09], [3.864, 5.404, 11.595], [5.78, 5.946, 9.846], [10.165, 0.226, 10.939], [9.264, 9.726, 7.364], [4.129, 2.643, 14.198], [2.45, 5.9, 12.245], [1.624, 3.633, 7.19], [3.81, 9.976, 12.97], [7.609, 10.351, 12.72], [5.227, 0.574, 5.928], [9.741, 5.726, 11.764], [0.638, 4.596, 6.325], [1.381, 4.675, 12.619], [5.017, 7.252, 7.541], [5.32, 1.711, 14.843], [6.514, 7.627, 13.597], [9.304, 4.631, 8.218], [4.519, 5.859, 5.392], [5.155, 7.275, 5.914], [0.322, 10.137, 7.408], [2.77, 6.942, 13.459], [6.501, 9.263, 13.312], [6.736, 7.377, 5.53], [8.753, 10.117, 13.855], [4.384, 8.617, 5.493], [4.37, 9.854, 8.039], [0.098, 7.663, 13.147], [9.796, 3.549, 10.663], [10.3, 4.14, 12.133], [8.979, 3.137, 6.068], [5.33, 7.69, 14.713], [10.008, 3.449, 9.103], [4.16, 2.124, 12.576], [3.648, 7.994, 19.853], [3.602, 2.928, 22.088], [1.99, 6.709, 19.509], [8.845, 1.517, 21.603], [3.604, 1.555, 23.563], [1.855, 4.046, 21.786], [3.566, 0.215, 19.551], [0.103, 2.931, 22.084], [4.681, 5.403, 17.643], [5.314, 1.347, 19.393], [7.715, 6.791, 14.244], [5.351, 1.517, 21.602], [3.6, 6.815, 23.533], [0.107, 2.665, 19.92], [0.138, 4.226, 15.984], [7.194, 0.224, 19.321], [1.857, 9.302, 21.774], [5.253, 6.613, 19.38], [5.333, 2.887, 18.063], [7.103, 4.376, 23.607], [0.104, 7.596, 19.843], [3.599, 4.373, 23.608], [0.106, 8.185, 22.054], [5.351, 5.524, 23.172], [8.851, 4.043, 21.792], [10.333, 0.084, 19.286], [3.608, 9.612, 23.592], [8.855, 0.261, 23.18], [0.216, 8.996, 17.533], [5.35, 4.043, 21.796], [0.105, 4.376, 23.601], [7.105, 8.182, 22.059], [3.467, 3.967, 18.479], [0.102, 6.815, 23.526], [5.348, 6.77, 21.58], [1.778, 10.364, 17.822], [8.708, 6.82, 19.443], [5.36, 9.3, 21.777], [1.855, 6.775, 21.576], [8.764, 8.26, 17.97], [6.994, 7.985, 19.88], [7.1, 1.558, 23.564], [0.107, 9.613, 23.592], [0.104, 1.557, 23.554], [8.882, 1.424, 19.548], [3.607, 8.183, 22.056], [7.1, 6.816, 23.535], [7.19, 3.883, 18.072], [1.965, 7.872, 17.917], [10.025, 10.446, 16.256], [7.109, 2.696, 19.948], [8.847, 6.772, 21.577], [7.109, 9.612, 23.598], [2.65, 2.502, 14.778], [3.653, 5.409, 19.909], [8.653, 1.828, 15.135], [1.854, 5.524, 23.165], [0.842, 0.194, 13.537], [7.1, 2.929, 22.089], [9.283, 5.23, 18.421], [6.918, 9.25, 18.003], [8.852, 5.523, 23.167], [1.651, 5.087, 18.412], [3.624, 2.667, 19.988], [5.358, 0.261, 23.181], [1.858, 1.519, 21.601], [0.126, 3.84, 17.885], [8.855, 9.3, 21.775], [1.858, 0.261, 23.178], [5.381, 7.942, 17.786], [1.712, 1.175, 19.385], [3.507, 9.303, 17.964], [6.952, 5.504, 19.26], [4.157, 8.053, 12.699], [5.401, 5.712, 15.659], [3.303, 9.311, 15.913], [1.611, 6.788, 11.133], [7.122, 4.433, 16.146], [7.099, 1.363, 12.631], [5.121, 10.068, 15.083], [8.832, 2.634, 17.92], [7.209, 3.155, 14.024], [4.828, 4.122, 14.354], [1.676, 8.774, 14.346], [9.777, 6.174, 14.607], [0.462, 2.416, 14.699], [5.866, 2.447, 11.479], [5.235, 0.01, 17.671], [1.899, 2.608, 17.951], [9.38, 4.059, 13.547], [7.38, 10.028, 16.125]]}, "structure_after_r2SCAN": {"cell_angstrom": [10.5, 10.5, 29.0], "elements": "Si O Si Si Si O O Si O O Si O O O O O Si O Si O O O O Si O Si Si O O O O Si O O O Si Si Si O O O Si Si Si Si O Si O O O O O O Si O O Si O O O O O O O O O Si O O Si O O Hf Hf O O O O Hf O Hf O O O O O O O Hf O O O O Hf Hf O O O Hf Hf O O Hf Hf O O O Hf O O O O O O O Hf Hf O Hf O O O O O O O O Hf O Hf O Hf Hf O O Hf O Hf O Hf O Hf Hf O Li Gd O O O O Gd O Gd O Gd Gd Gd Li O O O O", "tags": "000101000001100001110101011000110100001110110110101011000011010011101011212221211122111211212222122122212211221122212211112211121211211221221111111111111111111111", "positions_angstrom": [[4.517, 4.554, 6.382], [3.075, 4.313, 7.076], [4.161, 9.939, 6.4], [-0.134, 6.98, 11.571], [8.043, 7.101, 6.465], [4.266, 0.614, 10.464], [4.951, 3.144, 5.726], [3.866, 0.668, 8.881], [1.1, 3.578, 8.743], [8.564, 9.489, 8.831], [5.426, 1.963, 6.743], [7.613, 9.501, 11.213], [0.124, 2.29, 12.454], [9.339, 2.092, 8.471], [1.422, 2.11, 6.635], [8.844, 5.83, 5.869], [1.598, 0.598, 7.216], [-0.213, 7.78, 15.726], [3.327, 0.592, 11.853], [9.708, 7.974, 10.504], [9.036, 8.365, 6.527], [6.026, 4.149, 11.85], [6.899, 2.22, 7.309], [8.191, 0.162, 15.282], [2.257, 0.732, 8.694], [5.252, 5.459, 11.341], [8.983, 9.408, 10.379], [7.51, 6.721, 7.963], [4.508, 1.939, 8.097], [8.569, 0.456, 6.574], [1.833, 0.601, 11.28], [0.427, 0.745, 12.044], [5.689, 4.797, 7.489], [5.492, 6.816, 12.285], [2.621, 10.382, 6.18], [6.006, 6.187, 8.262], [9.541, 4.578, 6.584], [8.461, 1.982, 7.09], [3.612, 5.285, 11.428], [5.688, 5.96, 9.836], [9.877, 0.113, 10.989], [9.264, 9.726, 7.364], [3.671, 2.586, 14.092], [2.254, 5.735, 12.215], [1.624, 3.633, 7.19], [3.487, 9.868, 12.906], [7.227, 10.271, 12.577], [5.227, 0.574, 5.928], [9.543, 5.623, 11.888], [0.638, 4.596, 6.325], [1.183, 4.537, 12.627], [5.017, 7.252, 7.541], [4.938, 1.752, 14.727], [6.21, 7.6, 13.536], [9.304, 4.631, 8.218], [4.519, 5.859, 5.392], [5.155, 7.275, 5.914], [0.322, 10.137, 7.408], [2.614, 6.737, 13.468], [6.096, 9.208, 13.149], [6.736, 7.377, 5.53], [8.332, 10.068, 13.76], [4.384, 8.617, 5.493], [4.37, 9.854, 8.039], [-0.122, 7.633, 13.047], [9.717, 3.54, 10.636], [10.114, 3.992, 12.153], [8.979, 3.137, 6.068], [5.101, 7.698, 14.72], [10.008, 3.449, 9.103], [3.698, 2.037, 12.506], [2.98, 7.868, 19.669], [2.908, 2.791, 21.844], [1.322, 6.582, 19.295], [8.151, 1.38, 21.358], [2.91, 1.419, 23.318], [1.16, 3.909, 21.541], [2.941, 0.118, 19.353], [-0.591, 2.795, 21.839], [3.81, 5.376, 17.427], [4.669, 1.27, 19.161], [7.509, 6.85, 14.038], [4.656, 1.381, 21.358], [2.906, 6.679, 23.289], [-0.58, 2.55, 19.706], [-0.379, 4.14, 15.884], [6.56, 0.104, 19.151], [1.163, 9.166, 21.53], [4.543, 6.483, 19.163], [4.642, 2.846, 17.881], [6.408, 4.24, 23.362], [-0.571, 7.463, 19.588], [2.905, 4.237, 23.364], [-0.589, 8.049, 21.81], [4.656, 5.387, 22.927], [8.156, 3.906, 21.547], [9.688, -0.008, 19.092], [2.914, 9.475, 23.348], [8.161, 0.125, 22.935], [-0.39, 8.864, 17.391], [4.656, 3.907, 21.552], [-0.59, 4.239, 23.356], [6.411, 8.046, 21.814], [2.743, 3.859, 18.27], [-0.593, 6.679, 23.282], [4.654, 6.634, 21.336], [1.17, 10.213, 17.659], [8.015, 6.695, 19.209], [4.665, 9.164, 21.532], [1.16, 6.639, 21.331], [8.117, 8.13, 17.767], [6.338, 7.866, 19.67], [6.405, 1.421, 23.319], [-0.588, 9.477, 23.348], [-0.59, 1.42, 23.309], [8.216, 1.301, 19.321], [2.912, 8.047, 21.811], [6.405, 6.679, 23.29], [6.54, 3.806, 17.838], [1.376, 7.749, 17.733], [9.516, 10.383, 16.162], [6.432, 2.584, 19.717], [8.152, 6.636, 21.332], [6.415, 9.476, 23.353], [2.262, 2.362, 14.802], [2.968, 5.27, 19.72], [8.136, 1.758, 15.049], [1.16, 5.387, 22.92], [0.543, 0.102, 13.524], [6.405, 2.793, 21.845], [8.531, 5.075, 18.215], [6.296, 9.127, 17.852], [8.158, 5.387, 22.922], [0.907, 4.933, 18.324], [2.896, 2.536, 19.752], [4.663, 0.125, 22.936], [1.164, 1.383, 21.356], [-0.577, 3.711, 17.745], [8.16, 9.164, 21.53], [1.164, 0.125, 22.934], [4.729, 7.863, 17.645], [1.072, 1.057, 19.164], [2.916, 9.186, 17.828], [6.231, 5.412, 19.01], [3.858, 7.989, 12.567], [4.526, 5.709, 15.42], [2.888, 9.2, 15.817], [1.396, 6.633, 11.12], [6.355, 4.429, 15.976], [6.7, 1.272, 12.45], [4.701, 10.066, 14.986], [8.145, 2.516, 17.706], [6.772, 3.117, 13.893], [4.218, 4.106, 14.061], [1.337, 8.69, 14.3], [9.455, 6.052, 14.414], [0.047, 2.223, 14.707], [5.505, 2.322, 11.311], [4.65, -0.07, 17.514], [1.184, 2.472, 17.71], [9.096, 3.846, 13.468], [6.874, 9.988, 16.03]]}, "run_times": ["melt and quench of 2 cells with the learned potential PET-MAD, 64 runs (162 atoms): 2,185 to 7,418 s each on 4 vCPUs (AMD EPYC, Intel Xeon).", "r²SCAN relaxation in VASP, 126 runs (162 atoms): 1,263 to 5,955 s each on 16 vCPUs (AMD EPYC, Intel Xeon).", "HSE06 single point in VASP, 4 runs (162 atoms): 1,555 to 2,656 s each on 16 vCPUs (AMD EPYC)."]}